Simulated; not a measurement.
{"formula": "AgAuO2", "space_group": "P2_1/c", "property": "point defect", "of": {"defect": "C on O's site"}, "method": {"name": "DD-RSH-CAM supercell at one k-point, with the atoms held where r²SCAN left them after a search in PBEsol, and corrected for its size", "program": "VASP 6.6.1, with our DFT code for the band gap and the permittivities, and pydefect 0.10.1 for the correction", "known_error": "Four deep acceptors' levels were 0.4 to 1.2 eV deeper than measured."}, "notes": ["Charges from 0 to −2 were calculated, in a supercell of 64 atoms whose images lie 10.3 Å apart. There, at one mean-value k-point, away from Γ, VASP relaxed eight defect structures with PBEsol, and then, with r²SCAN, the best at each charge that the defect held. A relaxation stops, often at its first step in the second functional, once it is predicted to gain under 4 meV more in the first or 8 meV in the second, and that gain is counted. One that runs out of steps may have up to 50 meV left. The size correction (after Kumagai and Oba) uses a static permittivity of 8.6 to 17.8 by axis.", "Only the nearest neighbours are listed, so longer bonds may be left out.", "The remaining notes are on the crystal's structure and ground state.", "r²SCAN puts Cu's and Ag's filled d levels too high, so such a compound's gap is typically 0.8 to 1.5 eV too narrow, and can close."], "caution": "The crystal's structure or ground state is in some doubt; see the notes after the results.", "values": {"host_band_gap_eV": 2.29, "stable_charges": [0, -1], "further_charges_may_be_stable": true, "transition_levels": [{"charges": "0/-1", "above_valence_band_eV": 1.58, "below_conduction_band_eV": 0.71}]}, "structure": {"cell": {"a": 5.663, "b": 3.852, "c": 5.478, "beta": 104.6}, "sites": [["Ag", "2a", 0, 0, 0], ["Au", "2d", 0.5, 0, 0.5], ["O", "4e", 0.3021, 0.2062, 0.7202]], "relaxed_in": "r²SCAN", "starting_structure": "a calculated one from the Materials Project"}, "ground_state": {"method": "r²SCAN", "program": "our DFT code", "energy_above_hull_meV_per_atom": 0, "magnetic_order": "none"}, "notes_on_the_results": {"notes": ["VASP then ran DD-RSH-CAM on two of the defect's structures and on the perfect cell, with the atoms held. Those are the states that were stable in r²SCAN or might become so, and the hybrid hasn't tested any other charge. The valence-band top is the perfect cell's highest level, moved by r²SCAN's step from its k-point to the true top, and the gap of 2.3 eV is DD-RSH-CAM's by our DFT code. These values leave out spin–orbit coupling, which widens the ground state's gap by 0.03 eV. DD-RSH-CAM's share of exact exchange falls from 100% at short range to 12% at long range, which is the inverse of the crystal's electronic permittivity, and is half way between at 0.3 Å. Where a band edge is made of d levels whose shell isn't full, DD-RSH-CAM's gap can be far too wide: by 1 to 3 eV in the monoxides from MnO to NiO (Liu et al., 2020, J. Phys.: Condens. Matter 32, 015502). In our tests it is 0.7 eV too wide in TiO₂, whose shell is empty, and in LiCoO₂, whose cobalt has no moment, it is 6.5 eV where HSE06 gives 4.2.", "As the Fermi level rises through the gap, the defect's charge goes from 0 to −1. (0/−1) lies 1.58 eV above the valence-band top and 0.71 eV below the conduction-band bottom. No positive state was found to be stable in the gap.", "Counting from the valence-band top, the study from r²SCAN's energies, in HSE06's gap of 1.8 eV, has (0/−1) at 1.40 eV. That puts (0/−1) 0.41 eV below HSE06's conduction-band bottom.", "At a charge of −1, with one unpaired electron and 49% of the atoms' spin on one C, it has 2 Au at 1.99 Å and 2 Ag at 2.11 Å, where O had 2 Au at 2.01 Å and 1 Ag at 2.15 Å, and one Ag atom has moved 0.8 Å towards the defect's site. At a charge of 0, it has 2 Au at 1.96 Å and 2 Ag at 2.04 to 2.42 Å, where O had 2 Au at 2.01 Å and 1 Ag at 2.15 Å.", "No run was made at a positive charge, since the search stops where PBEsol shows no level of the defect's own for more holes, so such a state isn't ruled out.", "The remaining notes are on the crystal's structure and ground state.", "Only estimates put some other structures of this formula higher, so one may still be lower. They rest partly on a stored DFT result in VASP's r²SCAN, shifted by a fit to the scale of our DFT code's r²SCAN, and partly on a structure that a learned potential relaxed, and DFT didn't."]}, "run_times": {"this_property": ["Our DFT code, r²SCAN DFPT permittivity and Born charges with their ground state (8 atoms, 210 k-points, further k-points of its own for the field's response): 27 s on 16 vCPUs (AMD EPYC).", "Our DFT code, RPA@r²SCAN dielectric matrix at one q-point with its ground state (8 atoms, 6 k-points, 1,038 empty bands, 150 eV screening cutoff): 15 s on 16 vCPUs (Intel Xeon).", "Our DFT code, DD-RSH-CAM single point (8 atoms, 147 k-points): 44 s on 16 vCPUs (AMD EPYC).", "Our DFT code, DD-RSH-CAM's screened stand-in single point with band energies (8 atoms, 147 k-points, bands at 3 k-points): 81 s on 16 vCPUs (AMD EPYC).", "Our DFT code, r²SCAN single point (8 atoms, 90 k-points): 6 s on 4 vCPUs (AMD EPYC).", "Our DFT code, HSE06 single point with band energies (8 atoms, 147 k-points, bands at 3 k-points): 68 s on 16 vCPUs (AMD EPYC).", "Our DFT code, r²SCAN single point with band energies (8 atoms, 160 k-points, bands at 4 k-points): 8 s on 4 vCPUs (AMD EPYC).", "Our DFT code, r²SCAN DFPT Γ-point phonons, permittivity and Born charges with their ground state (8 atoms, 210 k-points, further k-points of its own for the field's response): 49 s on 16 vCPUs (AMD EPYC).", "pydefect, finite-size charge corrections, 7 runs: 2 to 3 s each on 4 vCPUs (AMD EPYC), summing to 19 s.", "Its runs, timed or not, include those on the perfect crystal, and the semilocal search for the defect's structures."]}}